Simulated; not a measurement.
{"formula": "Ca4SnSe5", "space_group": "C2/m", "property": "orbital make-up of the electronic states", "method": {"name": "r²SCAN+rVV10, with Löwdin's projections of the states", "program": "our DFT code", "known_error": "In our tests on 61 crystals, our DFT code and VASP agreed within 0.05 eV on a centre and 1 point on a share nine times in ten, but another choice of orbitals often changes a share by 10 to 60% of itself, and typically moves a centre by 0.1 eV, or by 0.3 for an early metal's d and 0.7 for a metal's p."}, "notes": ["Our DFT code projects the states on free atoms' orbitals, made orthogonal by Löwdin's method, and our own script averages over energy, so counts and shares are approximate.", "A shell's centre is the mean energy of the middle 80% of its filled states, over all its element's atoms, and its marks are the means around their 10% and 90% points. Its count includes its share of the bonds, so a formally empty shell has one too.", "Energies are from the valence-band top, and states are counted down to −17 eV. A shell may have gaps between its marks, so its centre is a mean and needn't be a level. Weight in a distant band can pull a mark far out, and the centre too.", "The shares of the highest filled and the lowest empty state are means over any states that are degenerate with them. Those within 0.3 eV can differ, since a flatter band nearby can outweigh that state.", "The rest of the states lies in shells that aren't named, such as most elements' outer s, or in no orbital, as between the atoms. Most metals' empty p shells aren't projected on, so their neighbours' counts and shares take in part of that weight.", "The empty d shell of Ca is projected on for the shares, and not for the counts.", "The d shell of Ca is wide enough to take in part of the neighbours' states, so its weight in the filled states can be too high.", "These states are calculated without spin–orbit coupling, which would split Se 4p and Sn 5p.", "The remaining notes are on the crystal's structure and ground state.", "The gap in r²SCAN+rVV10 is typically 20 to 30% too narrow, by our tests."], "structure": {"cell": {"a": 13.953, "b": 4.191, "c": 10.306, "beta": 119.58}, "sites": [["Ca", "4i", 0.202, 0, 0.798], ["Ca", "4i", 0.4024, 0, 0.6022], ["Sn", "2a", 0, 0, 0], ["Se", "2c", 0, 0, 0.5], ["Se", "4i", 0.2011, 0, 0.3041], ["Se", "4i", 0.3966, 0, 0.1022]], "relaxed_in": "r²SCAN+rVV10", "starting_structure": "a calculated one from the Alexandria database"}, "values": {"filled_shells": {"Sn 5s": {"electrons_per_atom": 1.9, "centre_eV": -5.16, "lower_mark_eV": -7.9, "upper_mark_eV": -0.2}, "Sn 5p": {"electrons_per_atom": 1.7, "centre_eV": null, "lower_mark_eV": null, "upper_mark_eV": -2.2}, "Se 4p": {"electrons_per_atom": 5.2, "centre_eV": -2.22, "lower_mark_eV": -3.6, "upper_mark_eV": -1.2}}, "shares_within_0.3_eV_of_the_valence_band_top_percent": {"Se 4p": 57, "Sn 5s": 27, "Ca 3d": 12, "the rest": 4}, "shares_within_0.3_eV_of_the_conduction_band_bottom_percent": {"Ca 3d": 87, "Se 4p": 2, "the rest": 10}, "shares_of_the_highest_filled_state_percent": {"Se 4p": 59, "Sn 5s": 26, "Ca 3d": 12, "the rest": 3}, "shares_of_the_lowest_empty_state_percent": {"Ca 3d": 89, "Se 4p": 2, "the rest": 10}}, "ground_state": {"method": "r²SCAN+rVV10", "program": "our DFT code", "energy_above_hull_meV_per_atom": 30, "magnetic_order": "none"}, "notes_on_the_results": {"notes": ["Part of Sn 5p lies far down, among the s bands, which pull its lower mark down to −12.2 eV, and can pull its centre too, which comes out at −4.08 eV, so neither is given as a value."]}, "run_times": {"this_property": ["Our DFT code, r²SCAN+rVV10 single point with density of states, 2 runs (10 atoms, 7×7×7 k-mesh, 14×14×14 k-mesh for the density of states): 66 to 80 s each on 16 vCPUs (AMD EPYC).", "Of these, the runs added for the analysis of the shells (methods run: r²SCAN+rVV10) used 21 vCPU-minutes.", "Of these, the runs added for the analysis of the band edges (methods run: r²SCAN+rVV10) used 18 vCPU-minutes.", "A calculation may also rest on runs that weren't added for it."]}}